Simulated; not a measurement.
{"formula": "K2FeGe3Se8", "space_group": "P2_1", "property": "relaxed structure and ground state", "method": {"name": "MS2", "program": "VASP 6.6.1", "in_general": "The crystal is relaxed with density functional theory in VASP, a plane-wave PAW code, using MS2, a meta-GGA functional, with spin. DFT starts from a learned potential's guess (PET-MAD or PET-OMat) where that lies near the starting structure, and from the starting structure too where the guess goes far. A few collinear magnetic orders are tried wherever a moment survives, and the relaxation keeps the starting symmetry unless such an order lowers it. All this is at 0 K, for perfectly ordered crystals, without zero-point energy, spin–orbit coupling, a Hubbard U or long-range dispersion forces. VASP gives the energies, forces and stresses, and our own optimiser moves the atoms and the cell, with the stress corrected for the finite cutoff. In our tests, runs on one structure settled in states up to 0.17 eV per atom apart, and volumes were up to 8% too small."}, "values": {"volume_Å3_per_atom": 29.39, "density_g_per_cm3": 3.97, "formation_energy_eV_per_atom": -0.595, "band_gap_eV": 1.01, "least_direct_gap_eV": 1.23, "magnetic_order": "ferrimagnetic", "net_spin_moment_μB_per_formula_unit": 0.0, "largest_atomic_spin_moment_μB": 3.25}, "structure": {"cell": {"a": 7.445, "b": 12.651, "c": 17.607, "beta": 97.01}, "sites": [["K", "2a", 0.2086, 0, 0.0766], ["K", "2a", 0.2304, 0.6179, 0.5736], ["K", "2a", 0.2512, 0.6679, 0.2044], ["K", "2a", 0.2517, 0.9626, 0.6934], ["Fe", "2a", 0.0049, 0.3114, 0.0925], ["Fe", "2a", 0.4429, 0.822, 0.3889], ["Ge", "2a", 0.0471, 0.2936, 0.5994], ["Ge", "2a", 0.2501, 0.2709, 0.9292], ["Ge", "2a", 0.2695, 0.2483, 0.2664], ["Ge", "2a", 0.2744, 0.3558, 0.4306], ["Ge", "2a", 0.3146, 0.3786, 0.7714], ["Ge", "2a", 0.4865, 0.8348, 0.8905], ["Se", "2a", 0.0084, 0.8819, 0.5235], ["Se", "2a", 0.0299, 0.1737, 0.1898], ["Se", "2a", 0.0352, 0.7348, 0.0364], ["Se", "2a", 0.0607, 0.4384, 0.6878], ["Se", "2a", 0.2058, 0.688, 0.3912], ["Se", "2a", 0.229, 0.9405, 0.8897], ["Se", "2a", 0.2246, 0.4278, 0.3034], ["Se", "2a", 0.2518, 0.437, 0.0995], ["Se", "2a", 0.274, 0.1976, 0.8048], ["Se", "2a", 0.2948, 0.4507, 0.8959], ["Se", "2a", 0.3075, 0.1764, 0.3933], ["Se", "2a", 0.3121, 0.1951, 0.6035], ["Se", "2a", 0.4028, 0.915, 0.2654], ["Se", "2a", 0.4397, 0.7317, 0.7739], ["Se", "2a", 0.4822, 0.9387, 0.5003], ["Se", "2a", 0.4937, 0.2001, 0.0126]], "relaxed_in": "MS2", "starting_structure": "a calculated one from the Materials Project", "before_relaxation": {"space_group": "P2_1", "cell": {"a": 7.582, "b": 12.625, "c": 17.846, "beta": 95.96}, "sites": [["K", "2a", 0.2229, 0, 0.0796], ["K", "2a", 0.2371, 0.6272, 0.5769], ["K", "2a", 0.2416, 0.6771, 0.2055], ["K", "2a", 0.258, 0.961, 0.6949], ["Fe", "2a", 0.0072, 0.3177, 0.0915], ["Fe", "2a", 0.4475, 0.8212, 0.3933], ["Ge", "2a", 0.0466, 0.2978, 0.5969], ["Ge", "2a", 0.2521, 0.2724, 0.9267], ["Ge", "2a", 0.2663, 0.2475, 0.2649], ["Ge", "2a", 0.2718, 0.3609, 0.4273], ["Ge", "2a", 0.3112, 0.3852, 0.7688], ["Ge", "2a", 0.4876, 0.8374, 0.8935], ["Se", "2a", 0.0084, 0.8927, 0.5247], ["Se", "2a", 0.0278, 0.1772, 0.1863], ["Se", "2a", 0.0289, 0.7333, 0.034], ["Se", "2a", 0.0569, 0.4449, 0.6875], ["Se", "2a", 0.2132, 0.6924, 0.3937], ["Se", "2a", 0.2235, 0.943, 0.8922], ["Se", "2a", 0.2246, 0.4322, 0.2998], ["Se", "2a", 0.2452, 0.4403, 0.0973], ["Se", "2a", 0.2774, 0.1991, 0.8014], ["Se", "2a", 0.2897, 0.4571, 0.894], ["Se", "2a", 0.2993, 0.1762, 0.3925], ["Se", "2a", 0.3161, 0.1976, 0.6], ["Se", "2a", 0.4106, 0.922, 0.2736], ["Se", "2a", 0.4441, 0.7281, 0.7779], ["Se", "2a", 0.4829, 0.9402, 0.5033], ["Se", "2a", 0.4987, 0.2022, 0.0069]]}}, "notes_on_the_results": {"notes": ["Relaxed K₂FeGe₃Se₈: space group P2_1, 56 atoms in the primitive cell, 29.39 Å³ per atom, 3.97 g/cm³", "Neighbours: K1 has 8 Se at 3.35 to 3.90 Å [1 more Se at 4.40 Å]. K2 has 7 Se at 3.32 to 3.95 Å [1 more Se at 4.18 Å]. K3 has 7 Se at 3.30 to 3.91 Å and 1 Fe at 3.91 Å [2 more Se at 4.41 to 4.49 Å]. K4 has 8 Se at 3.40 to 4.00 Å [1 more Se at 4.55 Å]. Fe1 and Fe2 have 4 Se at 2.42 to 2.46 Å [FeSe₄ tetrahedron, angles 95 to 116°]. Ge1, Ge2, Ge3, Ge4, Ge5 and Ge6 have 4 Se at 2.30 to 2.43 Å [GeSe₄ tetrahedron, angles 96 to 119°]. Se1, Se7 and Se9 have 2 Ge at 2.37 to 2.43 Å (83 to 100° apart) and 3 K at 3.46 to 3.92 Å. Se2, Se8 and Se12 have 1 Ge at 2.30 to 2.33 Å, 1 Fe at 2.42 to 2.43 Å (Ge–Se–Fe 96 to 106°) and 1 K at 3.35 to 3.46 Å. Se3 has 1 Ge at 2.32 Å, 1 Fe at 2.45 Å (Ge–Se–Fe 99°) and 3 K (1 at 3.30, 1 at 3.63 and 1 at 3.90 Å). Se4, Se11 and Se16 have 2 Ge at 2.36 to 2.40 Å (84 to 99° apart) and 1 K at 3.38 to 3.57 Å. Se5, Se6 and Se13 have 1 Ge at 2.32 to 2.34 Å, 1 Fe at 2.44 to 2.46 Å (Ge–Se–Fe 98 to 102°) and 2 K at 3.32 to 3.62 Å. Se10 has 2 Ge at 2.38 and 2.39 Å (84° apart) and 2 K at 3.72 and 3.89 Å. Se14 has 2 Ge at 2.37 and 2.42 Å (99° apart) and 2 K at 3.47 and 3.95 Å. Se15 has 1 Ge at 2.31 Å, 1 Fe at 2.44 Å (Ge–Se–Fe 99°) and 2 K at 3.48 and 4.00 Å. The shortest Ge–Ge distance is 3.18 Å and Fe–Ge 3.52 Å.", "DFT ends in this structure both from the starting structure and from a learned potential's guess.", "Formation energy: −0.595 eV per atom, from bcc K (space group Im-3m), ferromagnetic bcc Fe (space group Im-3m), Ge (space group Fd-3m) and trigonal Se (space group P3_121).", "Magnetism: undecided, since a doubled cell would be over our limit of 80 atoms, and so spins that are one cell apart couldn't be opposed, as in Fe–Fe pairs at 7.44 Å. The results here are for the lowest order that was found without doubling the cell, which is ferrimagnetic, with no net moment. Its opposed Fe moments are equal, as in an antiferromagnet, and it counts as ferrimagnetic only because no symmetry relates their sites. Spins are parallel out to 7.44 Å, and opposed in all of the Fe1–Fe2 pairs at 8.49 Å and in all at 8.68 Å. The moments within atomic spheres, whose radii are about 0.4 of each atom's shortest bond and so grow with it, are Fe1 3.24, Fe2 −3.25, Se2 0.04, Se3 0.04, Se5 −0.03, Se6 0.03, Se8 0.04, Se12 −0.04, Se13 −0.04, Se15 −0.04 μB.", "This is the lowest state found from five collinear starts. On the structure relaxed from parallel spins, rougher runs with fewer k-points give the states these energies in meV per Fe, by the share of pairs that are opposed: this order (none of Fe1–Fe1 at 7.11 Å and all of Fe1–Fe2 at 8.49 Å), −2.6; all of Fe1–Fe1 at 7.11 Å and none of Fe1–Fe2 at 8.49 Å, −2.3; all of Fe1–Fe1 at 7.11 Å and all of Fe1–Fe2 at 8.49 Å, −1.9; parallel, 0. The list leaves out the state without moments, which lies at +1870.", "Band gap (MS2): 1.01 eV, from the top of the valence bands at the zone-boundary point k = (0.5, 0, −0.5) in the spin of the negative moments to the bottom of the conduction bands at Γ in the other. The least direct gap within one spin is 1.23 eV, at Γ. Here k is in the reciprocal axes of the conventional cell."]}, "run_times": {"this_calculation": ["The learned potential PET-OMat, first guess at the structure, which DFT may not use (56 atoms): 21 s on 4 vCPUs (AMD EPYC).", "VASP, MS2 single point, 7 runs (56 atoms, 4 k-points, light settings): from 36 min (spin-polarised) to 64 min on 16 vCPUs (AMD EPYC), summing to 5.6 h.", "VASP, MS2 single point, 2 runs (56 atoms, 16 k-points, spin-polarised): 2.2 to 3.1 h each on 32 vCPUs (Intel Xeon).", "The learned potential PET-OMat, finite-difference Hessian to precondition DFT's relaxation, 2 runs (56 atoms): 24 to 39 s each on 4 vCPUs (AMD EPYC).", "VASP, MS2 relaxation, 2 runs (56 atoms, spin-polarised): 2.9 h (4 k-points, 6 steps) and 3.4 h (8 k-points, 5 steps) on 32 vCPUs.", "VASP, MS2 single point, out of memory, 3 runs (56 atoms, 16 k-points, spin-polarised): 27 to 39 min each on 32 vCPUs (AMD EPYC), summing to 1.7 h.", "VASP, check of an input that wasn't run, unfinished, 2 runs: 2 s each on 32 vCPUs (AMD EPYC).", "VASP, MS2 single point with band energies (56 atoms, 16 k-points, bands at 49 k-points, spin-polarised): 3.5 h on 32 vCPUs (Intel Xeon).", "Together these used 624 vCPU-hours."]}}